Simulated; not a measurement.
{"formula": "CdBeSe2", "space_group": "Pmc2_1", "property": "phonon spectrum", "method": {"name": "harmonic phonons by finite displacements in r²SCAN", "program": "The DFT code for the forces and phonopy 4.13 for the interpolation, with our own scripts for the force constants and sums", "known_error": "In our tests of r²SCAN on insulators without moments, the highest optical frequency at Γ, without any longitudinal shift, was typically 1.3% from the measured one (91 crystals) and the entropy at 298 K 1.2% (62), with nine in ten within about 6 and 4%, but one soft polar mode was 30% too low."}, "notes": ["The force constants are from frozen waves at 8 distinct wavevectors, on a superlattice that is at least 7 Å across.", "The LO–TO splitting is from Born charges and ε∞ found by perturbation theory with r²SCAN.", "The optical frequencies at Γ are without the shift of the longitudinal modes.", "On a superlattice under 10 Å across the displacements may be off by 5% or more, since it has few of the long waves on which they rest.", "The sums over the modes are given whether or not the crystal survives to each temperature, and leave out anharmonicity and thermal expansion.", "An instability between the calculated wavevectors could be missed, as could a weak one to a uniform strain.", "The Debye temperature is that of a Debye spectrum with the same mean frequency, and can lie far from the usual one, which rests on the sound waves.", "The dispersion's lines are in the reciprocal axes of the conventional cell, and run from Γ up to the wave that doubles the primitive cell. A point with * is interpolated, which is least sure for the lowest branches, and can make a real mode imaginary. At ζ = 0 the longitudinal modes have their shift for that direction. On a superlattice under 10 Å across, a low mode with * can be off by half or more, as one was in our test of HfVGe.", "Wavevectors q are in the reciprocal axes of the conventional cell.", "The remaining notes are on the crystal's structure and ground state.", "The gap in r²SCAN is typically 20 to 30% too narrow, by our tests."], "structure": {"cell": {"a": 3.898, "b": 7.02, "c": 6.548}, "sites": [["Cd", "2a", 0, 0.1741, 0], ["Be", "2b", 0.5, 0.3448, 0.4937], ["Se", "2a", 0, 0.1921, 0.4025], ["Se", "2b", 0.5, 0.3738, 0.8363]], "relaxed_in": "r²SCAN", "starting_structure": "a calculated one from the Alexandria database"}, "values": {"has_imaginary_modes": false, "highest_frequency_cm-1": 537, "optical_frequencies_at_gamma_cm-1": [44, 52, 76, 78, 81, 112, 144, 172, 175, 179, 182, 187, 193, 202, 208, 363, 375, 447, 465, 468, 514], "highest_longitudinal_frequency_at_gamma_cm-1": 537, "frequencies_at_zone_boundary_cm-1": {"q = (0, 1/2, 0)": [32, 45, 46, 49, 76, 86, 89, 89, 119, 123, 156, 172, 173, 176, 196, 200, 209, 216, 359, 375, 446, 452, 474, 536], "q = (0, 0, 1/2)": [40, 40, 44, 44, 72, 72, 81, 81, 130, 130, 172, 172, 173, 173, 196, 196, 206, 206, 367, 367, 470, 470, 509, 509], "q = (0, 1/2, 1/2)": [48, 48, 62, 62, 84, 84, 85, 85, 138, 138, 154, 154, 172, 172, 193, 193, 214, 214, 365, 365, 458, 458, 508, 508], "q = (1/2, 1/2, 0)": [49, 54, 60, 71, 74, 77, 122, 130, 156, 167, 176, 182, 185, 188, 193, 195, 208, 212, 390, 404, 411, 447, 458, 498], "q = (1/2, 1/2, 1/2)": [52, 52, 67, 67, 68, 68, 119, 119, 168, 168, 183, 183, 186, 186, 196, 196, 202, 202, 394, 394, 432, 432, 493, 493], "q = (1/2, 0, 1/2)": [54, 54, 76, 76, 78, 78, 126, 126, 167, 167, 171, 171, 186, 186, 193, 193, 212, 212, 394, 394, 423, 423, 488, 488], "q = (1/2, 0, 0)": [59, 68, 78, 78, 80, 81, 124, 131, 154, 162, 166, 178, 186, 187, 190, 194, 215, 217, 389, 410, 415, 417, 456, 493]}, "dispersion_cm-1": {"(ζ, 0, 0)": {"ζ = 0": [0, 0, 0, 44, 53, 76, 81, 82, 112, 143, 172, 179, 182, 182, 187, 193, 202, 208, 375, 421, 447, 465, 468, 514], "ζ = 1/8*": [20, 23, 39, 54, 57, 75, 96, 97, 114, 144, 171, 171, 182, 190, 191, 193, 201, 207, 382, 420, 448, 454, 460, 510], "ζ = 1/4*": [41, 43, 57, 71, 71, 76, 116, 122, 128, 151, 163, 169, 182, 191, 195, 199, 205, 206, 397, 418, 429, 440, 452, 503], "ζ = 3/8*": [56, 60, 68, 77, 80, 81, 121, 130, 151, 159, 166, 169, 184, 190, 192, 196, 212, 214, 401, 411, 414, 421, 454, 496], "ζ = 1/2": [59, 68, 78, 78, 80, 81, 124, 131, 154, 162, 166, 178, 186, 187, 190, 194, 215, 217, 389, 410, 415, 417, 456, 493]}, "(0, ζ, 0)": {"ζ = 0": [0, 0, 0, 44, 53, 76, 78, 81, 112, 154, 172, 175, 179, 182, 190, 197, 202, 211, 363, 375, 447, 468, 470, 537], "ζ = 1/8*": [12, 12, 28, 44, 56, 76, 77, 83, 113, 150, 172, 175, 175, 183, 192, 196, 206, 211, 362, 375, 446, 465, 472, 537], "ζ = 1/4*": [22, 25, 45, 53, 61, 76, 77, 85, 116, 140, 166, 172, 174, 184, 188, 202, 206, 213, 361, 375, 446, 460, 473, 537], "ζ = 3/8*": [29, 37, 45, 56, 76, 76, 84, 88, 120, 128, 159, 172, 174, 179, 192, 203, 207, 216, 359, 375, 446, 455, 474, 536], "ζ = 1/2": [32, 45, 46, 49, 76, 86, 89, 89, 119, 123, 156, 172, 173, 176, 196, 200, 209, 216, 359, 375, 446, 452, 474, 536]}, "(0, 0, ζ)": {"ζ = 0": [0, 0, 0, 44, 53, 76, 78, 81, 120, 143, 172, 175, 182, 183, 187, 193, 208, 210, 363, 375, 457, 465, 501, 514], "ζ = 1/8*": [13, 13, 31, 44, 52, 74, 79, 81, 116, 146, 172, 175, 178, 187, 188, 190, 209, 209, 363, 374, 459, 466, 502, 513], "ζ = 1/4*": [25, 26, 44, 50, 59, 70, 80, 81, 110, 149, 172, 174, 175, 180, 189, 195, 206, 210, 364, 372, 462, 469, 504, 511], "ζ = 3/8*": [34, 37, 43, 47, 69, 74, 81, 82, 113, 145, 172, 173, 173, 174, 192, 200, 203, 209, 365, 370, 466, 471, 507, 510], "ζ = 1/2": [40, 40, 44, 44, 72, 72, 81, 81, 130, 130, 172, 172, 173, 173, 196, 196, 206, 206, 367, 367, 470, 470, 509, 509]}}, "density_of_states": {"bin_width_cm-1": 40, "percent_of_modes": [2, 22, 8, 9, 26, 9, 0, 0, 0, 5, 8, 6, 6, 0]}, "mean_frequency_cm-1": 209, "mean_frequency_by_element_cm-1": {"Cd": 104, "Be": 423, "Se": 155}, "debye_temperature_of_the_mean_frequency_K": 402, "widest_gap_cm-1": 142, "branch_groups": [{"branches": 18, "range_cm-1": [0, 217], "kinetic_energy_percent": {"Se": 65, "Cd": 33}}, {"branches": 6, "range_cm-1": [359, 537], "kinetic_energy_percent": {"Be": 95}}], "zero_point_energy_meV_per_atom": 39.0, "vibrational_free_energy_meV_per_atom": {"50 K": 38, "100 K": 34, "200 K": 15, "298 K": -14, "600 K": -144, "1000 K": -374}, "vibrational_entropy_J_per_K_mol_atoms": {"50 K": 4.5, "100 K": 12.0, "200 K": 24.0, "298 K": 32.4, "600 K": 48.8, "1000 K": 61.3}, "isochoric_heat_capacity_J_per_K_mol_atoms": {"50 K": 7.5, "100 K": 14.1, "200 K": 20.0, "298 K": 22.3, "600 K": 24.2, "1000 K": 24.7}, "isochoric_specific_heat_at_298_K_J_per_g_K": 0.319, "mean_on_site_force_constant_N_per_m": {"Cd": 96, "Be": 99, "Se": 134}, "rms_displacement_along_one_axis_at_298_K_Å": {"Cd": 0.119, "Be": 0.11, "Se": 0.098}, "rms_displacement_along_one_axis_at_0_K_Å": {"Cd": 0.044, "Be": 0.072, "Se": 0.042}, "rms_displacement_by_axis_at_298_K_Å": {"Cd": {"a": 0.123, "b": 0.117, "c": 0.117}, "Be": {"a": 0.115, "b": 0.11, "c": 0.106}, "Se": {"a": 0.101, "b": 0.098, "c": 0.094}}}, "ground_state": {"method": "r²SCAN", "program": "dft", "energy_above_hull_meV_per_atom": 53, "magnetic_order": "none"}, "notes_on_the_results": {"notes": ["The zone's boundary is listed only where a wave doubles the cell. The softest mode there has 51% of its kinetic energy on Se and 46% on Cd, and moves the atoms mostly along a."]}, "run_times": {"this_property": ["r²SCAN single point, 17 runs (8 atoms, 128 k-points): 16 to 23 s each on 4 vCPUs (AMD EPYC), summing to 5.6 min.", "r²SCAN single point, 48 runs (16 atoms): from 8 s to 31 s (both of those: 64 k-points) on 16 vCPUs, summing to 12 min.", "r²SCAN DFPT permittivity and Born charges with their ground state (8 atoms, 90 k-points, further k-points of its own for the field's response): 35 s on 16 vCPUs (AMD EPYC).", "phonopy, phonon spectrum and thermal properties from given force constants (8 atoms): 2 s on 4 vCPUs (AMD EPYC).", "phonopy, phonon density of states from given force constants (8 atoms): 2 s on 4 vCPUs (AMD EPYC).", "phonopy, phonon dispersion from given force constants (8 atoms): 2 s on 4 vCPUs (AMD EPYC).", "Together these used 3.6 vCPU-hours."]}}